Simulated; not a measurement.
{"formula": "Ti2I3Br3", "space_group": "Pm", "property": "orbital make-up of the electronic states", "method": {"name": "r²SCAN+U+rVV10 (U = 1.4 eV on Ti), with Löwdin's projections of the states", "program": "our DFT code", "known_error": "In our tests on eleven compounds of Cr to Ni, VASP's U, which acts on other orbitals than our DFT code's, gave the d states 1 to 9 points more of the valence edge, in one made the lowest empty state another band's, and moved the d states' centre up by up to 0.4 eV and the anion's p down by up to 0.6 in the five where those were compared, while another choice of orbitals often changes a share by 10 to 60% of itself."}, "notes": ["Our DFT code projects the states on free atoms' orbitals, made orthogonal by Löwdin's method, and our own script averages over energy, so counts and shares are approximate.", "A shell's centre is the mean energy of the middle 80% of its filled states, over all its element's atoms, and its marks are the means around their 10% and 90% points. Its count includes its share of the bonds, so a formally empty shell has one too.", "Energies are from the valence-band top, and states are counted down to −17 eV. A shell may have gaps between its marks, so its centre is a mean and needn't be a level. Weight in a distant band can pull a mark far out, and the centre too.", "The U lowers the filled states of the shell that it acts on and raises the empty ones, so these figures depend on its size.", "The shares of the highest filled and the lowest empty state are means over any states that are degenerate with them. Those within 0.3 eV can differ, since a flatter band nearby can outweigh that state.", "The rest of the states lies in shells that aren't named, such as most elements' outer s, or in no orbital, as between the atoms. Most metals' empty p shells aren't projected on, so their neighbours' counts and shares take in part of that weight.", "These states are calculated without spin–orbit coupling, which would split Br 4p and I 5p.", "The remaining notes are on the crystal's structure and ground state.", "In our tests on five chlorides and bromides, the gap in r²SCAN with a U was up to 1.5 eV too narrow.", "r²SCAN+U+rVV10 can choose the wrong magnetic order, or give one to a crystal that really has none.", "A U can give moments to a compound with one d electron that really has none, as it does the metal SrVO₃, and VO₂, whose ions really pair."], "caution": "The crystal's structure or ground state is in some doubt; see the notes after the results.", "structure": {"cell": {"a": 6.766, "b": 6.403, "c": 6.987, "beta": 118.21}, "sites": [["Ti", "2c", 0, 0.2525, 0], ["I", "1a", 0.0205, 0, 0.6821], ["I", "1a", 0.3331, 0, 0.3188], ["I", "1b", 0.6644, 0.5, 0.6781], ["Br", "1a", 0.7052, 0, 0.0092], ["Br", "1b", 0.3011, 0.5, -0.0021], ["Br", "1b", 0.9812, 0.5, 0.2871]], "relaxed_in": "r²SCAN+U+rVV10 (U = 1.4 eV on Ti)", "starting_structure": "a calculated one from the Open Quantum Materials Database"}, "values": {"filled_shells": {"Ti 3d": {"electrons_per_atom": 2.5, "centre_eV": -2.11, "lower_mark_eV": -5.3, "upper_mark_eV": -0.2}, "I 5p": {"electrons_per_atom": 5.3, "centre_eV": -1.97, "lower_mark_eV": -3.7, "upper_mark_eV": -0.7}, "Br 4p": {"electrons_per_atom": 5.4, "centre_eV": -2.91, "lower_mark_eV": -4.2, "upper_mark_eV": -1.3}}, "shares_within_0.3_eV_of_the_valence_band_top_percent": {"Ti 3d": 61, "I 5p": 25, "Br 4p": 13, "the rest": 1}, "shares_within_0.3_eV_of_the_conduction_band_bottom_percent": {"Ti 3d": 85, "I 5p": 7, "Br 4p": 6, "the rest": 2}, "shares_of_the_highest_filled_state_percent": {"Ti 3d": 62, "I 5p": 25, "Br 4p": 12, "the rest": 1}, "shares_of_the_lowest_empty_state_percent": {"Ti 3d": 86, "Br 4p": 7, "I 5p": 5, "the rest": 2}}, "ground_state": {"method": "r²SCAN+U+rVV10", "program": "our DFT code", "energy_above_hull_meV_per_atom": 22, "magnetic_order": "antiferromagnetic"}, "notes_on_the_results": {"notes": ["The remaining notes are on the crystal's structure and ground state.", "The electrons with a U may settle in several states, and this is the lowest that a search found in this cell."]}, "run_times": {"this_property": ["Our DFT code, r²SCAN+U+rVV10 single point with density of states (32 atoms, 48 k-points, 216-point k-mesh for the density of states, spin-polarised): 14 min on 16 vCPUs (Intel Xeon)."]}}